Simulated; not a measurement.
{"formula": "C5H5NO5S", "space_group": "P2_12_12_1", "property": "spin–orbit splittings at the band edges", "method": {"name": "r²SCAN with spin–orbit coupling", "program": "dft", "known_error": "In our tests on 11 semiconductors with no atom heavier than tellurium, r²SCAN's split-off energies were typically 5% under the measured ones (in Carrier and Wei, arXiv:cond-mat/0403409), while its gaps are usually too narrow, and its spin splittings have had only one test against measurement (Sakano et al., arXiv:1205.3005)."}, "notes": ["The bands, and so the gap, were made self-consistent with spin–orbit coupling, with no atom moved.", "Coordinates of k are in the reciprocal axes of the conventional cell.", "The remaining notes are on the crystal's structure and ground state.", "In a crystal of molecules, the gap in r²SCAN+rVV10 was typically 35 to 45% narrower than by G₀W₀ in our tests."], "values": {"r²SCAN_gap_without_the_coupling_eV": 4.96, "r²SCAN_gap_with_the_coupling_eV": 4.96, "valence_top_at": "Γ", "conduction_bottom_at": "near k = (0.38, 0.5, 0.5)", "valence_spin_splitting_meV": 0, "valence_spin_splitting_coefficient_α_eV_Å": "under 0.05", "conduction_spin_splitting_meV": 0}, "structure": {"cell": {"a": 6.318, "b": 6.445, "c": 16.318}, "sites": [["C", "4a", 0.0989, 0.0772, 0.3229], ["C", "4a", 0.1269, 0.1186, 0.4139], ["C", "4a", 0.1605, 0.7581, 0.384], ["C", "4a", 0.1837, 0.9164, 0.451], ["C", "4a", 0.2251, 0.8367, 0.7704], ["H", "4a", 0.0535, 0.6326, 0.1988], ["H", "4a", 0.0354, 0.2375, 0.4443], ["H", "4a", 0.1488, 0.8706, 0.5133], ["H", "4a", 0.2066, 0.6701, 0.779], ["H", "4a", 0.2459, 0.8747, 0.7061], ["O", "4a", 0.0305, 0.9447, 0.7936], ["O", "4a", 0.1066, 0.8537, 0.3133], ["O", "4a", 0.1283, 0.1984, 0.61], ["O", "4a", 0.1728, 0.5725, 0.389], ["O", "4a", 0.187, 0.5772, 0.5984], ["N", "4a", 0.1576, 0.9163, 0.9443], ["S", "4a", 0.0506, 0.4061, 0.616]], "relaxed_in": "r²SCAN+rVV10", "starting_structure": "a measured one from the Crystallography Open Database"}, "ground_state": {"method": "r²SCAN+rVV10", "program": "dft", "energy_above_hull_meV_per_atom": 353, "magnetic_order": "none"}, "notes_on_the_results": {"notes": ["Without the coupling, neither edge is a threefold level that lies clear of the other bands, so no split-off energy is given.", "Spins at the valence edge: the band's two branches lie within 1 meV of each other. Near Γ they have no splitting that is linear in k, or one with a coefficient under 0.05 eV Å.", "Spins at the conduction edge: the band's two branches lie within 1 meV of each other. The edge lies 0.124 Å⁻¹ from the zone-boundary point k = (0.5, 0.5, 0.5), where time reversal makes them meet, and 9.6 meV lower than the band there. That is more than the splitting, so the edge has been moved by something else, and no linear coefficient describes it.", "The remaining notes are on the crystal's structure and ground state.", "Its volume ends 7% smaller than in the measured structure from which it began. The calculation leaves out thermal and zero-point expansion."]}, "run_times": {"this_property": ["r²SCAN single point, 2 runs (68 atoms): 22 s (18 k-points) and 37 s (60 k-points) on 16 vCPUs (Intel Xeon).", "r²SCAN single point with band energies, 2 runs (68 atoms, 18 k-points): 20 s (bands at 18 k-points) and 54 s (bands at 37 k-points) on 16 vCPUs.", "r²SCAN+SOC single point with band energies (68 atoms, 18 k-points, with a search for the band edges over many further k-points): 9.2 min on 16 vCPUs (Intel Xeon).", "Together these used 3.0 vCPU-hours."]}}